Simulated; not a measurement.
{"kind": "the pinning of a ferroelectric domain wall by a point defect", "material": "GaN", "phase": "wurtzite (P6₃mc), whose non-polar parent has flat hexagonal layers. That phase is assumed, and needn't be the stable one, nor switch in practice", "condition": "on its own relaxed lattice", "wall": "180° wall on (11-20), the armchair inversion boundary", "defect": "a vacancy of N, with a charge of +1", "site": "at (0.667, 0.333, 0) of the non-polar parent's cell", "method": "Plane-wave PAW DFT at 0 K, with no applied field and no zero-point energy, in our DFT code, whose builds are named with the runs below. The main method is r²SCAN+rVV10, on whose forces the structures were relaxed. The periodic cell has 240 sites and two walls, and is 24 Å long. Its vectors are held at the clean cell's, midway through a step. The defect repeats every 10.3 Å along the wall, one to 114 Å², and every energy is for that area. A uniform background balances its charge, with no correction. Its images make a charged sheet, whose field can attract a wall that is more polarisable than a domain. One wall was put at 6 places, 1.6 Å apart. At each, the defect began on its own site, wherever the switching had carried that, and its diffusion wasn't searched. Deep in a domain the defect lies 7.1 Å or more from either wall. Each time DFT relaxed it, the learned potential PET-MAD then relaxed 11 shaken copies, and DFT tried the lowest other forms that it found, and those from the wall's other places, if any. A wall's stated distance leaves out any slide or lean of under a fifth of a step. At its lowest place, the host's moves and any empty site count from a clean cell whose wall lies only about there, which can shift them by 0.1 Å or more. A climbing elastic band joins each place to the next. It began on the clean wall's path, and on another too where PET-MAD found a lower one from other orders of the moving rows. The wall was held flat, so that all the rows of atoms in one plane reverse together, and PET-MAD proposed the band's steps. A wall that moves row by row meets lower barriers. The values in r²SCAN, PBEsol, LDA and HSE06 are single points on the main method's structures, stretched to each one's own lattice, which tend to agree better than separate relaxations would. Our DFT code's energies are on a shifted 2×2×1 k-mesh, at a cutoff of 540 eV (510 in HSE06). Its search for lower electronic states was on for each of those points. They began as closed shells, and all of the main method's were also tested with spin.", "numerical_checks": "For 55 cases in AlN, GaN and ZnO, a cell of 1.5 or 2 times the area, with longer columns, changed 54 bindings by 0.012 eV on average (7% of their mean size, and 0.15 eV at most, though some under 0.04 eV rose by half or more), and one by 0.22 eV, or 46% (GaN's N vacancy with a charge of +3, which took another form in the wider cell). But the barrier through the defect, less the clean wall's, fell in 46 of the 47 that have one, on average by about 100% of its mean size, and in nine enough to change its sign. For three defects in PbTiO₃, at 2.25 times the area, those two changes were 27% and 87%. For six at HfO₂'s Pbca wall, at twice the area, they were 7% and 104%, and for a charged vacancy the second changed sign. At another of HfO₂'s (010) walls three bindings fell by 8 to 38%, most for a charged vacancy that had held the wall partway through a step. So barriers, and such bindings, hold only for the cell that is named. Other walls of fluorites, and the niobates, hadn't been compared so. In 16 cases VASP's bindings on the same structures differed by 4% on average. Three times as many shaken copies changed none of 15 defects in AlN, HfO₂ and PbTiO₃ by over 1 meV, but shakes can miss a lower form altogether. Only fluorites can have had such starts, and the method says if they did. ", "series": ["The 180° wall on (11-20), the armchair inversion boundary, in GaN, on its own relaxed lattice, with a defect at (0.667, 0.333, 0) of the non-polar parent's cell, in a supercell of 240 sites, changing the defect"], "lab_check": "No measured barrier or binding energy was found, nor any directly measured wall energy, so those are unchecked. The main method met five of six marks on walls' structure and gap, which were set beforehand. At GaN's (10-10) wall one domain's Ga layers lie 7.5 pm along c from the other's N layers, against a measured 8 ± 1 (7% less), and the wall expands by 4.7 pm, against 0 ± 4, which is the miss (1.7% of the planes' spacing; Labat et al., doi:10.1021/acsnano.5b03857). That plane is lower than (11-20), as is seen. The gap there is unchanged within 0.4%, where luminescence suggests a fall of 0.55% (arXiv:1607.04036). That met its mark only barely, so small changes of a gap shouldn't be trusted. In GaN with 31% Sc, the steps between facing columns are 2% larger for the metals, and 15% smaller for N, than those imaged in a film that its authors modelled at that share (arXiv:2312.08645).", "frame": "The wall lies in the xy plane, with the domain A above it and B below, and a step moves it upwards, so that B grows. From the non-polar parent, A's cations are shifted against its anions towards +x, and B's towards −x, and at a 90° wall both towards +z as well. A row is a line of atoms along x.", "meanings": "The binding energy is how far the lowest of the wall's places lies below the defect deep in the domain that it prefers. It's about zero or negative for a defect that repels the wall. The highest climb is the largest rise from any place to a later one as the wall passes, where steps beyond those calculated are taken to have the clean barrier.", "binding_energy_eV": {"r²SCAN+rVV10": 0.311, "r²SCAN": 0.298, "PBEsol": 0.282, "LDA": 0.3, "HSE06": 0.28}, "energy_deep_in_B_less_that_deep_in_A_eV": {"r²SCAN+rVV10": 0.0, "r²SCAN": 0.0, "PBEsol": 0.0, "LDA": 0.0, "HSE06": 0.0}, "clean_wall's_barrier_eV": {"r²SCAN+rVV10": 2.263, "r²SCAN": 2.256, "PBEsol": 2.176, "LDA": 2.277, "HSE06": 2.262}, "barrier_of_the_step_through_the_defect_upwards_and_downwards_eV": {"r²SCAN+rVV10": [1.971, 1.971], "r²SCAN": [1.974, 1.974], "PBEsol": [1.895, 1.895], "LDA": [1.981, 1.981], "HSE06": [1.993, 1.993]}, "highest_climb_to_pass_the_defect_upwards_and_downwards_eV": {"r²SCAN+rVV10": [2.573, 2.573], "r²SCAN": [2.555, 2.555], "PBEsol": [2.459, 2.458], "LDA": [2.578, 2.578], "HSE06": [2.544, 2.544]}, "agreement": "The methods agree on the sign of the defect's binding energy to the wall, and span 10% of the largest value. The methods agree on the sign of the barrier of the step through the defect, as the mean of its two directions, less the clean wall's, and span 9% of the largest value. The methods agree on the sign of the highest climb to pass the defect, in the harder direction, less the clean wall's barrier, and span 9% of the largest value.", "as_the_wall_passes": {"states": ["defect deep in A", "wall 4.0 Å below the defect", "top of band 1", "wall 2.4 Å below the defect", "top of band 2", "wall 0.8 Å below the defect", "top of band 3", "wall 0.8 Å above the defect", "top of band 4", "wall 2.4 Å above the defect", "top of band 5", "wall 4.0 Å above the defect", "defect deep in B"], "energies_eV": {"r²SCAN+rVV10": [0.0, -0.003, 2.259, -0.034, 2.004, -0.311, 1.66, -0.311, 2.004, -0.034, 2.243, -0.003, 0.0], "r²SCAN": [0.0, -0.004, 2.255, -0.028, 2.006, -0.298, 1.676, -0.298, 2.007, -0.028, 2.244, -0.004, 0.0], "PBEsol": [0.0, -0.004, 2.172, -0.032, 1.928, -0.282, 1.613, -0.282, 1.93, -0.032, 2.158, -0.004, 0.0], "LDA": [0.0, -0.004, 2.272, -0.036, 2.016, -0.3, 1.681, -0.3, 2.017, -0.037, 2.254, -0.003, 0.0], "HSE06": [0.0, -0.005, 2.264, -0.014, 2.03, -0.279, 1.714, -0.28, 2.03, -0.013, 2.265, -0.005, 0.0]}}, "in_r²SCAN+rVV10": {"clean_wall_energy_mJ_per_m2": 398, "single_domain": {"lattice_Å": {"a": 3.177, "c": 5.174}, "change_of_polarisation_as_the_wall_passes_by_Berry_phases_µC_per_cm2": 268.4}, "deep_in_A": {"a vacancy of N": {"distances_of_the_nearest_counter_ions_from_the_empty_site_Å": [1.94, 1.95, 1.95, 1.98, 3.25]}, "furthest_move_of_a_host_atom": "Ga, by 0.03 Å"}, "deep_in_B": {"a vacancy of N": {"distances_of_the_nearest_counter_ions_from_the_empty_site_Å": [1.94, 1.95, 1.95, 1.97, 3.25]}, "furthest_move_of_a_host_atom": "N, by 0.03 Å"}, "at_the_lowest_of_the_wall's_places": {"a vacancy of N": {"distances_of_the_nearest_counter_ions_from_the_empty_site_Å": [1.79, 1.9, 1.93, 2.12, 3.23]}, "furthest_move_of_a_host_atom": "Ga, by 0.14 Å"}}, "from_the_last_filled_level_to_the_first_empty_one_on_the_k-mesh_deep_in_A_deep_in_B_and_at_the_lowest_place_eV": {"about": "The charged sheet bends the bands across this cell, which can narrow these by 1 eV or more, and in a squat cell its images can widen them. So they're neither the crystal's gap nor a lone defect's level.", "r²SCAN+rVV10": [2.86, 2.86, 2.92], "HSE06": [3.66, 3.66, 3.71], "with_the_walls_and_no_defect": {"r²SCAN+rVV10": 3.21, "HSE06": 4.04}}, "structure_in_r²SCAN+rVV10": {"about": "The atoms within 3.9 Å of the defect at the lowest of the wall's places, in Å from it.", "atoms": ["Ga 0.578 -1.696 0.008", "Ga 0.634 0.904 1.548", "Ga -0.062 0.932 -1.692", "Ga -2.118 -0.013 -0.012", "N -2.011 0.916 -1.661", "N 2.560 -1.785 0.007", "N -0.014 -2.714 1.549", "N -0.012 0.002 3.127", "N -0.011 2.722 1.545", "N 2.567 0.925 1.550", "N -2.569 -1.828 -0.008", "N -2.584 0.927 1.564", "N 0.523 -2.714 -1.664", "Ga 3.228 -0.007 0.000", "N 0.544 2.725 -1.669", "N 0.560 -0.004 -3.235", "N 3.142 0.935 -1.690", "Ga 0.633 -1.833 3.162", "Ga -1.954 -2.750 1.574", "Ga -1.960 -0.004 3.167", "Ga -1.953 2.764 1.564", "Ga -0.090 -1.832 -3.261", "Ga 0.617 3.707 0.008"]}, "run_times": ["r²SCAN+rVV10 relaxation of the unit cell in our DFT code, with starts or steps proposed by the learned potential PET-MAD, and its Berry phases (4 atoms): 25 s on 8 vCPUs (AMD EPYC).", "r²SCAN+rVV10 relaxations and elastic bands of a clean wall in our DFT code, with starts or steps proposed by the learned potential PET-MAD (60 atoms): 821 s on 8 vCPUs (AMD EPYC).", "r²SCAN+rVV10 single points in our DFT code, with a search for lower electronic states (60 atoms): 89 s on 8 vCPUs (AMD EPYC).", "r²SCAN+rVV10 relaxations and elastic bands of the clean wall in the defect's cell, in our DFT code, with starts or steps proposed by the learned potential PET-MAD (240 atoms): 3,307 s on 32 vCPUs (AMD EPYC).", "r²SCAN+rVV10 relaxations of the defect with the wall at one place, in our DFT code, with starts or steps proposed by the learned potential PET-MAD, 8 runs (239 atoms): 168 to 627 s each on 16 vCPUs (AMD EPYC, Intel Xeon).", "r²SCAN+rVV10 relaxations in our DFT code, where the defect's forms at the wall's places differed, from each other's: 9 s on 16 vCPUs (Intel Xeon).", "r²SCAN+rVV10 elastic bands of one step of the wall, in our DFT code, with starts or steps proposed by the learned potential PET-MAD, 5 runs (239 atoms): 1,535 to 4,523 s each on 16 vCPUs (AMD EPYC, Intel Xeon).", "r²SCAN+rVV10 elastic band in our DFT code, repeated with more images, with starts or steps proposed by the learned potential PET-MAD (239 atoms): 1,640 s on 16 vCPUs (AMD EPYC).", "r²SCAN+rVV10 single points in our DFT code, with a search for lower electronic states, 2 runs (239 to 240 atoms): 791 to 6,288 s each on 16 vCPUs (AMD EPYC 9755, Intel Xeon).", "r²SCAN relaxation of the unit cell in our DFT code, with starts or steps proposed by the learned potential PET-MAD, and its Berry phases (4 atoms): 25 s on 8 vCPUs (AMD EPYC).", "r²SCAN single points in our DFT code, with a search for lower electronic states, 2 runs (239 to 240 atoms): 1,251 to 1,487 s each on 16 vCPUs (AMD EPYC 9755, Intel Xeon).", "PBEsol relaxation of the unit cell in our DFT code, with starts or steps proposed by the learned potential PET-MAD, and its Berry phases (4 atoms): 22 s on 8 vCPUs (AMD EPYC).", "PBEsol single points in our DFT code, with a search for lower electronic states, 2 runs (239 to 240 atoms): 424 to 1,310 s each on 16 vCPUs (AMD EPYC, AMD EPYC 9755).", "LDA relaxation of the unit cell in our DFT code, with starts or steps proposed by the learned potential PET-MAD, and its Berry phases (4 atoms): 28 s on 8 vCPUs (AMD EPYC).", "LDA single points in our DFT code, with a search for lower electronic states, 2 runs (239 to 240 atoms): 297 to 2,271 s each on 16 vCPUs (AMD EPYC, Intel Xeon Platinum 8488C).", "HSE06 relaxation of the unit cell in our DFT code, with starts or steps proposed by the learned potential PET-MAD (4 atoms): 28 s on 8 vCPUs (AMD EPYC).", "HSE06 single points in our DFT code, with a search for lower electronic states, 2 runs (239 to 240 atoms): 207 to 375 s each on one H100."]}